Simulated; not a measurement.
{"formula": "Mg3Ag2Au4", "space_group": "C2/c", "property": "Bader charges", "method": {"name": "r²SCAN, with Bader's analysis of the density", "program": "our DFT code", "known_error": "In our tests on over 100 crystals, our DFT code's and VASP's mean charges of an element differed by 0.01 e in the median, and by about 0.3 e at most, in perchlorates, where our DFT code's match a calculation with all the electrons."}, "notes": ["Sites are numbered by element in the order of the structure's list, and are given only where an element's atoms differ by 0.05 e or more.", "A Bader charge is not an oxidation state: in a salt it's usually smaller, and in an alloy it also counts how the atoms share the space.", "Our own script averages the atoms' charges, and gives any maximum of the density on a bond between two like atoms of a non-metal or metalloid to those atoms.", "Electrons between the atoms, as in an electride, count as an atom's unless the density has a maximum there.", "The values leave out spin–orbit coupling."], "structure": {"cell": {"a": 13.261, "b": 9.679, "c": 4.988, "beta": 99.11}, "sites": [["Mg", "4e", 0, 0.131, 0.25], ["Mg", "8f", 0.1638, 0.3791, 0.0873], ["Ag", "8f", 0.1114, 0.1189, 0.7988], ["Au", "8f", 0.0545, 0.3706, 0.5293], ["Au", "8f", 0.2239, 0.1286, 0.3455]], "relaxed_in": "r²SCAN", "starting_structure": "a calculated one from the Alexandria database"}, "values": {"mean_charges_e": {"Mg": 1.61, "Ag": -0.43, "Au": -1.0}, "charges_of_unlike_sites_e": {"Au1": -0.95, "Au2": -1.04}, "mean_basin_volumes_Å3": {"Mg": 5.8, "Ag": 20.9, "Au": 24.7}}, "ground_state": {"method": "r²SCAN", "program": "our DFT code", "energy_above_hull_meV_per_atom": 57, "magnetic_order": "none"}, "run_times": {"this_property": ["Our DFT code, r²SCAN single point with Bader charges (18 atoms, 288 k-points): 31 s on 16 vCPUs (Intel Xeon)."]}}